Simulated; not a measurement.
{"formula": "BaGeO3", "space_group": "P-62m", "property": "infrared spectrum", "method": {"name": "r²SCAN, from the harmonic vibrations at Γ and the Born charges", "program": "dft", "known_error": "In our tests of r²SCAN on 200 measured infrared and Raman lines of 41 crystals, half of the frequencies were within 1.6% and nine in ten within 7%, soft ones worst, but no intensity was compared with a measurement."}, "notes": ["By symmetry, the optical modes are 5A1′ + 6E″, seen in Raman spectra alone; 4A2″, seen in infrared spectra alone; 8E′, seen in both Raman and infrared spectra; and A1″ + 4A2′, seen in neither.", "Only a few kinds of bond are examined in naming a mode's motion, so it may also stretch others.", "The lines are at their harmonic, transverse frequencies. Stability away from Γ wasn't calculated. Intensities are areas, averaged over directions and for a mole of the formula as it's written. A relative one has the largest as 100, and is null where symmetry forbids the line. Brackets give the direction of the field that is absorbed. Only the main shares of the kinetic energy are given.", "The remaining notes are on the crystal's structure and ground state.", "The gap in r²SCAN is typically 20 to 30% too narrow, by our tests."], "caution": "Some of these results are doubtful; see the notes after them.", "values": {"infrared_active_lines": 12, "strongest_line_cm-1": 799, "its_intensity_km_per_mol": 708, "total_intensity_km_per_mol": 2657, "highest_polar_longitudinal_frequency_cm-1": 878, "lines": [{"frequency_cm-1": 70, "symmetry": "E″", "relative_intensity": null, "raman_active": true, "kinetic_energy": "O 86%", "motion": "bends Ge₃O₉ groups"}, {"frequency_cm-1": 78, "symmetry": "A2′", "relative_intensity": null, "raman_active": false, "kinetic_energy": "Ge 56%, O 44%", "motion": "turns Ge₃O₉ groups"}, {"frequency_cm-1": 79, "symmetry": "E″", "relative_intensity": null, "raman_active": true, "kinetic_energy": "Ba 86%"}, {"frequency_cm-1": 96, "symmetry": "E′ (⊥ c)", "relative_intensity": 7, "raman_active": true, "kinetic_energy": "Ba 68%, Ge 23%"}, {"frequency_cm-1": 102, "symmetry": "A2′", "relative_intensity": null, "raman_active": false, "kinetic_energy": "Ba 100%"}, {"frequency_cm-1": 116, "symmetry": "A1′", "relative_intensity": null, "raman_active": true, "kinetic_energy": "Ba 97%"}, {"frequency_cm-1": 120, "symmetry": "E″", "relative_intensity": null, "raman_active": true, "kinetic_energy": "O 69%, Ge 29%", "motion": "turns Ge₃O₉ groups"}, {"frequency_cm-1": 121, "symmetry": "A2″ (∥ c)", "relative_intensity": 15, "raman_active": false, "kinetic_energy": "O 64%, Ba 24%"}, {"frequency_cm-1": 132, "symmetry": "E′ (⊥ c)", "relative_intensity": 12, "raman_active": true, "kinetic_energy": "Ba 72%, Ge 16%"}, {"frequency_cm-1": 155, "symmetry": "A2″ (∥ c)", "relative_intensity": 13, "raman_active": false, "kinetic_energy": "O 69%, Ba 21%"}, {"frequency_cm-1": 187, "symmetry": "E′ (⊥ c)", "relative_intensity": 1, "raman_active": true, "kinetic_energy": "Ge 59%, O 36%", "motion": "bends Ge₃O₉ groups"}, {"frequency_cm-1": 235, "symmetry": "A1′", "relative_intensity": null, "raman_active": true, "kinetic_energy": "O 62%, Ge 35%", "motion": "bends Ge₃O₉ groups"}, {"frequency_cm-1": 249, "symmetry": "A1″", "relative_intensity": null, "raman_active": false, "kinetic_energy": "O 100%", "motion": "bends Ge₃O₉ groups"}, {"frequency_cm-1": 252, "symmetry": "E″", "relative_intensity": null, "raman_active": true, "kinetic_energy": "O 75%, Ge 25%", "motion": "bends Ge₃O₉ groups"}, {"frequency_cm-1": 275, "symmetry": "E′ (⊥ c)", "relative_intensity": 47, "raman_active": true, "kinetic_energy": "O 85%", "motion": "bends Ge₃O₉ groups"}, {"frequency_cm-1": 303, "symmetry": "A2′", "relative_intensity": null, "raman_active": false, "kinetic_energy": "O 63%, Ge 37%", "motion": "bends Ge₃O₉ groups"}, {"frequency_cm-1": 318, "symmetry": "E′ (⊥ c)", "relative_intensity": 33, "raman_active": true, "kinetic_energy": "O 94%", "motion": "bends Ge₃O₉ groups"}, {"frequency_cm-1": 326, "symmetry": "E″", "relative_intensity": null, "raman_active": true, "kinetic_energy": "O 80%, Ge 20%", "motion": "bends Ge₃O₉ groups"}, {"frequency_cm-1": 348, "symmetry": "A1′", "relative_intensity": null, "raman_active": true, "kinetic_energy": "Ge 54%, O 45%", "motion": "bends Ge₃O₉ groups"}, {"frequency_cm-1": 373, "symmetry": "A2″ (∥ c)", "relative_intensity": 18, "raman_active": false, "kinetic_energy": "O 73%, Ge 25%", "motion": "bends Ge₃O₉ groups"}, {"frequency_cm-1": 467, "symmetry": "A1′", "relative_intensity": null, "raman_active": true, "kinetic_energy": "O 97%", "motion": "stretches Ge–O symmetrically"}, {"frequency_cm-1": 495, "symmetry": "E′ (⊥ c)", "relative_intensity": 27, "raman_active": true, "kinetic_energy": "O 60%, Ge 40%", "motion": "stretches Ge–O"}, {"frequency_cm-1": 748, "symmetry": "E′ (⊥ c)", "relative_intensity": 94, "raman_active": true, "kinetic_energy": "O 89%", "motion": "stretches Ge–O"}, {"frequency_cm-1": 763, "symmetry": "A2′", "relative_intensity": null, "raman_active": false, "kinetic_energy": "O 93%", "motion": "stretches Ge–O antisymmetrically"}, {"frequency_cm-1": 798, "symmetry": "E″", "relative_intensity": null, "raman_active": true, "kinetic_energy": "O 77%, Ge 23%", "motion": "stretches Ge–O antisymmetrically"}, {"frequency_cm-1": 799, "symmetry": "A2″ (∥ c)", "relative_intensity": 100, "raman_active": false, "kinetic_energy": "O 76%, Ge 24%", "motion": "stretches Ge–O antisymmetrically"}, {"frequency_cm-1": 813, "symmetry": "A1′", "relative_intensity": null, "raman_active": true, "kinetic_energy": "O 94%", "motion": "stretches Ge–O symmetrically"}, {"frequency_cm-1": 848, "symmetry": "E′ (⊥ c)", "relative_intensity": 9, "raman_active": true, "kinetic_energy": "O 98%", "motion": "stretches Ge–O"}]}, "structure": {"cell": {"a": 7.327, "c": 5.81}, "sites": [["Ba", "3f", 0.3365, 0, 0], ["Ge", "3g", 0.7412, 0, 0.5], ["O", "3g", 0.229, 0, 0.5], ["O", "6i", 0.6428, 0, 0.2316]], "relaxed_in": "r²SCAN", "starting_structure": "a calculated one from the Alexandria database"}, "ground_state": {"method": "r²SCAN", "program": "dft", "energy_above_hull_meV_per_atom": 77, "magnetic_order": "none"}, "notes_on_the_results": {"notes": ["The second strongest line, at 748 cm⁻¹, is 94% as strong as the strongest, so a small error could make them change places.", "The Born charges, as means over directions and each element's atoms, are 2.64 for Ba, 3.02 for Ge and −1.89 for O. A line's dipole needn't follow from the mean Born charges, since their principal values run from −2.72 to −1.25 for O.", "The remaining notes are on the crystal's structure and ground state.", "The crystal lies 77 meV per atom above another structure of this formula, one from OQMD in space group C2/c.", "Another structure of this formula, one from the Materials Project in space group P2_12_12_1, lies 62 meV per atom below the crystal."]}, "run_times": {"this_property": ["r²SCAN DFPT Γ-point phonons, permittivity and Born charges with their ground state (15 atoms, 4×4×4 k-mesh, further k-points of its own for the field's response): 54 s on 16 vCPUs (Intel Xeon)."]}}